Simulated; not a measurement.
{"material": "amorphous HfO₂ on GaAs", "family": "amorphous insulators on silicon, germanium and other cubic channels", "design": {"channel": "GaAs", "host": "Hf", "guest": null, "share": 0.3, "nitrogen": 0}, "what": "one periodic stack of amorphous HfO₂ and GaAs(001), with two interfaces", "formula": "Ga48Hf42As40O96", "method": "A stack is periodic, with two abrupt interfaces on GaAs(001), and has no native oxide, interlayer, hydrogen or fixed charge. Both of the channel's faces end in Ga. The insulator has just enough extra anions to take the electrons of the faces' cut bonds. The insulator was melted and quenched between the faces by the learned potential PET-MAD, with every mass set to 25 u, under restraints that keep the channel whole, its back bonds free of anions, the anions apart and the film unpolarised. Then r²SCAN relaxed it for up to about eight steps at one k-point, with the channel's inner planes held, and lined up the two sides by the potentials at their atoms. The insulator's edges are medians over 6 cells of the glass alone, which PET-MAD quenched and r²SCAN relaxed. They are from PBE0 with 1/ε∞ of exact exchange, in one snapshot of PET-MAD's zero-point and 300 K vibrations. The channel's edges are HSE06's at r²SCAN's lattice, with the valence edge raised as spin–orbit coupling raises r²SCAN's. The code is our DFT code, but for the channel's lattice and spin–orbit shift and the glass's ε∞, which are VASP's.", "check_against_measurements": {"summary": "This method failed its check, against internal photoemission from one group on 12 channels and photoemission from seven groups on silicon. Between channels, a change in the insulator's conduction edge over the channel's valence edge was 0.68 eV off (root mean square), where 0.5 was allowed and predicting no change gives 0.70. A change of insulator was 0.69 eV off for electrons, against 0.64, and 0.87 for holes, against 0.92. Without silica, both were about twice as far off as predicting no change. Against internal photoemission, the conduction edges of insulators other than silica lay 0.5 eV too low on silicon, on average, and 0.5 eV too high on germanium. Barriers for holes were 0.7 eV too high on average, and Al₂O₃'s and HfO₂'s on silicon 0.9 to 2.3 eV too high. Nine of the alloy channels weren't compared, SiGe among them. The channel's gap, which the barrier for electrons subtracts, is unchecked, as are the density, the permittivity and the bonds.", "properties": {}}, "caveats": ["The potential feels no long-range field, and it sets where the ions near the interface end up, and so the interface's dipole. Melting eight pairs again in r²SCAN moved their mean barriers by up to 0.7 eV, and the standard errors leave that out.", "A stack has a gap if r²SCAN gives it over 0.3 eV at its one k-point. The others are averaged in, and the mean is unsound if they are the majority.", "By our own rule, a cell is partly crystallised if its cations' strongest Bragg peak is over half a perfect crystal's. Glassy ones have 0.15 to 0.4 of it, and some lie between.", "The hybrid's gaps of these glasses can miss those of real films by about 2 eV either way. Silica's is 9.9 eV against a measured 8.9 (Afanas'ev and Stesmans, 2000)."], "this_stack": {"electron_barrier_ev": 2.284, "hole_barrier_ev": 2.717, "r2scan_gap_at_one_k_point_ev": 1.775}, "mean_of_all_stacks": {"electron_barrier_ev": 2.2, "hole_barrier_ev": 2.8, "percent_with_a_gap": 100.0}, "partly_crystallised": false, "strongest_bragg_peak_of_the_cations": 0.308, "mean_atom_of_the_channel_faces": {"bonds_to_insulator_anions": 2.125, "bonds_to_insulator_cations": 0.062, "bonds_along_the_face": 0.0, "share_with_under_four_bonds": 0.0}, "largest_force_left_ev_angstrom": 0.059, "quench_ps": 13.8, "structure_from_learned_potential": {"lattice_angstrom": [[11.336, 0.0, 0.0], [0.0, 11.336, 0.0], [0.0, 0.0, 30.932]], "sites_fractional": [["Ga", 0.008, 0.025, 0.4579], ["Ga", 0.2685, 0.28, 0.4656], ["Ga", 0.0126, 0.5224, 0.4612], ["Ga", 0.2366, 0.7189, 0.4644], ["Ga", 0.517, 0.0304, 0.4544], ["Ga", 0.7456, 0.2249, 0.4566], ["Ga", 0.5042, 0.5148, 0.4524], ["Ga", 0.7002, 0.7486, 0.4616], ["As", 0.1257, 0.3826, 0.4135], ["As", 0.3723, 0.1395, 0.4129], ["As", 0.1294, 0.8749, 0.4206], ["As", 0.3678, 0.6292, 0.4097], ["As", 0.6359, 0.3778, 0.4135], ["As", 0.8774, 0.1237, 0.4073], ["As", 0.6172, 0.8827, 0.4088], ["As", 0.8674, 0.6399, 0.4205], ["Ga", 0.0049, 0.256, 0.3663], ["Ga", 0.2541, 0.001, 0.3693], ["Ga", 1.0, 0.7566, 0.3705], ["Ga", 0.2474, 0.4989, 0.3657], ["Ga", 0.5032, 0.255, 0.367], ["Ga", 0.7504, 0.9995, 0.3643], ["Ga", 0.4968, 0.7519, 0.3651], ["Ga", 0.7574, 0.5044, 0.3683], ["As", 0.125, 0.125, 0.3207], ["As", 0.375, 0.375, 0.3207], ["As", 0.125, 0.625, 0.3207], ["As", 0.375, 0.875, 0.3207], ["As", 0.625, 0.125, 0.3207], ["As", 0.875, 0.375, 0.3207], ["As", 0.625, 0.625, 0.3207], ["As", 0.875, 0.875, 0.3207], ["Ga", 0.0, 0.0, 0.2749], ["Ga", 0.25, 0.25, 0.2749], ["Ga", 0.0, 0.5, 0.2749], ["Ga", 0.25, 0.75, 0.2749], ["Ga", 0.5, 0.0, 0.2749], ["Ga", 0.75, 0.25, 0.2749], ["Ga", 0.5, 0.5, 0.2749], ["Ga", 0.75, 0.75, 0.2749], ["As", 0.125, 0.375, 0.2291], ["As", 0.375, 0.125, 0.2291], ["As", 0.125, 0.875, 0.2291], ["As", 0.375, 0.625, 0.2291], ["As", 0.625, 0.375, 0.2291], ["As", 0.875, 0.125, 0.2291], ["As", 0.625, 0.875, 0.2291], ["As", 0.875, 0.625, 0.2291], ["Ga", 0.0, 0.25, 0.1832], ["Ga", 0.25, 0.0, 0.1832], ["Ga", 0.0, 0.75, 0.1832], ["Ga", 0.25, 0.5, 0.1832], ["Ga", 0.5, 0.25, 0.1832], ["Ga", 0.75, 0.0, 0.1832], ["Ga", 0.5, 0.75, 0.1832], ["Ga", 0.75, 0.5, 0.1832], ["As", 0.125, 0.125, 0.1374], ["As", 0.375, 0.375, 0.1374], ["As", 0.125, 0.625, 0.1374], ["As", 0.375, 0.875, 0.1374], ["As", 0.625, 0.125, 0.1374], ["As", 0.875, 0.375, 0.1374], ["As", 0.625, 0.625, 0.1374], ["As", 0.875, 0.875, 0.1374], ["Ga", 0.9977, 0.0002, 0.0923], ["Ga", 0.2508, 0.2524, 0.089], ["Ga", 0.0017, 0.4948, 0.0895], ["Ga", 0.2541, 0.7462, 0.0926], ["Ga", 0.5017, 0.0013, 0.0897], ["Ga", 0.7462, 0.2561, 0.0926], ["Ga", 0.4979, 0.4994, 0.0911], ["Ga", 0.752, 0.7535, 0.09], ["As", 0.123, 0.3704, 0.0395], ["As", 0.3909, 0.1382, 0.0414], ["As", 0.1321, 0.8746, 0.0494], ["As", 0.3752, 0.6233, 0.0437], ["As", 0.6251, 0.379, 0.0441], ["As", 0.8725, 0.1342, 0.0494], ["As", 0.632, 0.8833, 0.0418], ["As", 0.8804, 0.6263, 0.0435], ["Ga", 0.0009, 0.2288, 0.9955], ["Ga", 0.2458, 0.0226, 0.0059], ["Ga", 0.0439, 0.717, 0.0037], ["Ga", 0.2512, 0.4979, 0.9955], ["Ga", 0.5455, 0.2323, 0.9918], ["Ga", 0.7548, 0.0256, 0.998], ["Ga", 0.511, 0.7453, 0.001], ["Ga", 0.7278, 0.5292, 0.0008], ["O", 0.1679, 0.158, 0.7816], ["O", 0.8839, 0.7065, 0.6418], ["O", 0.3106, 0.1438, 0.6992], ["O", 0.933, 0.5993, 0.8071], ["Hf", 0.3253, 0.1691, 0.8248], ["O", 0.7214, 0.1741, 0.7809], ["Hf", 0.7435, 0.0136, 0.5315], ["Hf", 0.6919, 0.3946, 0.9041], ["O", 0.7551, 0.7233, 0.8107], ["Hf", 0.4554, 0.3496, 0.5329], ["Hf", 0.4496, 0.9165, 0.7446], ["O", 0.8414, 0.8603, 0.7285], ["Hf", 0.4605, 0.6153, 0.8042], ["O", 0.9297, 0.4357, 0.5021], ["O", 0.2259, 0.789, 0.8906], ["O", 0.3549, 0.2009, 0.5108], ["O", 0.327, 0.1008, 0.62], ["O", 0.722, 0.2299, 0.8884], ["O", 0.4341, 0.062, 0.9357], ["O", 0.1358, 0.6057, 0.4927], ["O", 0.9304, 0.2086, 0.8436], ["O", 0.5369, 0.2952, 0.9349], ["O", 0.2726, 0.8836, 0.7189], ["O", 0.2335, 0.9435, 0.954], ["Hf", 0.2387, 0.7157, 0.7454], ["O", 0.6073, 0.9326, 0.7736], ["O", 0.9758, 0.4679, 0.6731], ["Hf", 0.3636, 0.9256, 0.9076], ["O", 0.5747, 0.1919, 0.6608], ["O", 0.8274, 0.2362, 0.5103], ["Hf", 0.2871, 0.5255, 0.649], ["Hf", 0.5022, 0.7921, 0.5274], ["O", 0.7585, 0.4944, 0.853], ["Hf", 0.7564, 0.0195, 0.7516], ["O", 0.8488, 0.0342, 0.5856], ["O", 0.1578, 0.5404, 0.8647], ["O", 0.7106, 0.556, 0.6689], ["O", 0.0332, 0.9288, 0.7952], ["O", 0.0965, 0.0066, 0.7093], ["O", 0.8694, 0.997, 0.9571], ["O", 0.0901, 0.1589, 0.4765], ["O", 0.2567, 0.3047, 0.8633], ["Hf", 0.2213, 0.2739, 0.7307], ["Hf", 0.1261, 0.8902, 0.8512], ["O", 0.8393, 0.6305, 0.7342], ["O", 0.2708, 0.8502, 0.6346], ["Hf", 0.2035, 0.5124, 0.5485], ["O", 0.3205, 0.7549, 0.5155], ["O", 0.0717, 0.0313, 0.6323], ["O", 0.7803, 0.0458, 0.6826], ["O", 0.6215, 0.7639, 0.6573], ["Hf", 0.8627, 0.6454, 0.8685], ["O", 0.5164, 0.9566, 0.8676], ["Hf", 0.0412, 0.9626, 0.9512], ["O", 0.42, 0.8924, 0.5776], ["O", 0.3701, 0.494, 0.5487], ["O", 0.9538, 0.581, 0.9141], ["O", 0.6258, 0.0482, 0.5771], ["Hf", 0.4015, 0.3743, 0.8975], ["Hf", 0.419, 0.2461, 0.6469], ["O", 0.9278, 0.4238, 0.588], ["O", 0.7163, 0.2836, 0.5897], ["O", 0.4697, 0.2143, 0.8607], ["O", 0.5658, 0.66, 0.4824], ["Hf", 0.0312, 0.3206, 0.6281], ["Hf", 0.0146, 0.2742, 0.515], ["Hf", 0.6693, 0.8784, 0.8415], ["Hf", 0.7157, 0.139, 0.6257], ["Hf", 0.7625, 0.5423, 0.7865], ["O", 0.4011, 0.3927, 0.471], ["O", 0.2258, 0.829, 0.7985], ["O", 0.192, 0.5893, 0.6978], ["Hf", 0.7722, 0.739, 0.6875], ["O", 0.8127, 0.9375, 0.8066], ["O", 0.9965, 0.7649, 0.8583], ["O", 0.2213, 0.6415, 0.5939], ["O", 0.1156, 0.4132, 0.7638], ["O", 0.5912, 0.537, 0.7763], ["Hf", 0.5738, 0.5737, 0.6261], ["O", 0.3635, 0.0348, 0.7798], ["O", 0.1523, 0.6156, 0.9736], ["O", 0.6837, 0.8479, 0.5135], ["O", 0.0811, 0.2433, 0.6855], ["O", 0.4701, 0.9421, 0.6818], ["O", 0.2622, 0.0172, 0.8602], ["Hf", 0.113, 0.6526, 0.9097], ["Hf", 0.2335, 0.0047, 0.6644], ["Hf", 0.0081, 0.5314, 0.7349], ["O", 0.3073, 0.3694, 0.6828], ["O", 0.525, 0.725, 0.8492], ["O", 0.5485, 0.5032, 0.902], ["Hf", 0.2283, 0.4425, 0.8194], ["O", 0.623, 0.6408, 0.9754], ["O", 0.9411, 0.2254, 0.9411], ["Hf", 0.5769, 0.1107, 0.9008], ["O", 0.0427, 0.2076, 0.5729], ["O", 0.6154, 0.3998, 0.516], ["O", 0.024, 0.005, 0.8901], ["O", 0.7252, 0.7504, 0.8931], ["Hf", 0.3805, 0.071, 0.5564], ["O", 0.7273, 0.009, 0.8825], ["O", 0.4607, 0.7864, 0.9423], ["O", 0.1028, 0.0982, 0.9905], ["O", 0.0588, 0.8395, 0.5682], ["O", 0.1698, 0.3626, 0.5133], ["O", 0.7722, 0.4461, 0.9537], ["O", 0.2906, 0.5807, 0.7824], ["Hf", 0.2275, 0.8157, 0.5721], ["O", 0.4298, 0.7437, 0.7568], ["Hf", 0.7695, 0.3915, 0.5471], ["O", 0.4545, 0.2329, 0.5814], ["Hf", 0.875, 0.2451, 0.7865], ["O", 0.6534, 0.1017, 0.4802], ["Hf", 0.9168, 0.787, 0.7836], ["O", 0.4166, 0.6515, 0.6552], ["O", 0.1782, 0.4196, 0.6071], ["O", 0.319, 0.4371, 0.9473], ["Hf", 0.9581, 0.0971, 0.6821], ["O", 0.0224, 0.7893, 0.9507], ["O", 0.3941, 0.4854, 0.8448], ["O", 0.8854, 0.2213, 0.6431], ["O", 0.3296, 0.3116, 0.7816], ["O", 0.2156, 0.9994, 0.5524], ["Hf", 0.0246, 0.0106, 0.5689], ["Hf", 0.854, 0.5394, 0.6313], ["O", 0.0579, 0.7051, 0.7488], ["Hf", 0.1793, 0.9882, 0.7647], ["O", 0.4648, 0.4358, 0.6292], ["Hf", 0.4592, 0.8191, 0.6365], ["O", 0.6477, 0.1182, 0.9682], ["O", 0.5299, 0.702, 0.5818], ["O", 0.4622, 0.964, 0.5049], ["O", 0.7188, 0.5344, 0.5854], ["Hf", 0.8726, 0.1258, 0.8956], ["O", 0.9252, 0.9976, 0.5091], ["Hf", 0.5727, 0.6764, 0.9108], ["O", 0.9201, 0.1202, 0.7456], ["O", 0.8659, 0.4107, 0.7613]]}, "structure_after_r2scan": {"lattice_angstrom": [[11.336, 0.0, 0.0], [0.0, 11.336, 0.0], [0.0, 0.0, 30.932]], "sites_fractional": [["Ga", 0.0093, 0.0218, 0.4573], ["Ga", 0.2594, 0.268, 0.4654], ["Ga", 0.0089, 0.5152, 0.4621], ["Ga", 0.2332, 0.7119, 0.4652], ["Ga", 0.5147, 0.0236, 0.4546], ["Ga", 0.7419, 0.2209, 0.4575], ["Ga", 0.5006, 0.5081, 0.453], ["Ga", 0.6988, 0.7434, 0.4622], ["As", 0.1244, 0.38, 0.4137], ["As", 0.3719, 0.1353, 0.413], ["As", 0.1296, 0.8709, 0.4208], ["As", 0.3663, 0.6262, 0.4104], ["As", 0.6348, 0.3748, 0.4143], ["As", 0.8758, 0.1218, 0.4078], ["As", 0.6169, 0.8778, 0.4091], ["As", 0.8661, 0.6364, 0.4211], ["Ga", 0.0033, 0.2545, 0.3665], ["Ga", 0.253, 0.9989, 0.3692], ["Ga", 0.9988, 0.7545, 0.3707], ["Ga", 0.2463, 0.4976, 0.3658], ["Ga", 0.502, 0.2531, 0.3673], ["Ga", 0.7488, 0.9974, 0.3646], ["Ga", 0.4948, 0.7495, 0.3654], ["Ga", 0.7559, 0.5026, 0.3687], ["As", 0.125, 0.125, 0.3207], ["As", 0.375, 0.375, 0.3207], ["As", 0.125, 0.625, 0.3207], ["As", 0.375, 0.875, 0.3207], ["As", 0.625, 0.125, 0.3207], ["As", 0.875, 0.375, 0.3207], ["As", 0.625, 0.625, 0.3207], ["As", 0.875, 0.875, 0.3207], ["Ga", 0.0, 0.0, 0.2749], ["Ga", 0.25, 0.25, 0.2749], ["Ga", 0.0, 0.5, 0.2749], ["Ga", 0.25, 0.75, 0.2749], ["Ga", 0.5, 0.0, 0.2749], ["Ga", 0.75, 0.25, 0.2749], ["Ga", 0.5, 0.5, 0.2749], ["Ga", 0.75, 0.75, 0.2749], ["As", 0.125, 0.375, 0.2291], ["As", 0.375, 0.125, 0.2291], ["As", 0.125, 0.875, 0.2291], ["As", 0.375, 0.625, 0.2291], ["As", 0.625, 0.375, 0.2291], ["As", 0.875, 0.125, 0.2291], ["As", 0.625, 0.875, 0.2291], ["As", 0.875, 0.625, 0.2291], ["Ga", 0.0, 0.25, 0.1832], ["Ga", 0.25, 0.0, 0.1832], ["Ga", 0.0, 0.75, 0.1832], ["Ga", 0.25, 0.5, 0.1832], ["Ga", 0.5, 0.25, 0.1832], ["Ga", 0.75, 0.0, 0.1832], ["Ga", 0.5, 0.75, 0.1832], ["Ga", 0.75, 0.5, 0.1832], ["As", 0.125, 0.125, 0.1374], ["As", 0.375, 0.375, 0.1374], ["As", 0.125, 0.625, 0.1374], ["As", 0.375, 0.875, 0.1374], ["As", 0.625, 0.125, 0.1374], ["As", 0.875, 0.375, 0.1374], ["As", 0.625, 0.625, 0.1374], ["As", 0.875, 0.875, 0.1374], ["Ga", 0.9986, 0.9989, 0.0922], ["Ga", 0.2509, 0.2508, 0.0891], ["Ga", 0.0021, 0.4935, 0.0897], ["Ga", 0.2558, 0.744, 0.0928], ["Ga", 0.5028, 0.999, 0.0899], ["Ga", 0.7471, 0.2548, 0.0926], ["Ga", 0.4991, 0.4973, 0.0911], ["Ga", 0.7529, 0.7509, 0.0902], ["As", 0.1206, 0.3655, 0.0399], ["As", 0.3891, 0.1336, 0.0419], ["As", 0.1306, 0.87, 0.0496], ["As", 0.3745, 0.6187, 0.0439], ["As", 0.6231, 0.3734, 0.0441], ["As", 0.8725, 0.1311, 0.0495], ["As", 0.6316, 0.8783, 0.0422], ["As", 0.8796, 0.6228, 0.0437], ["Ga", 0.0004, 0.2223, 0.9947], ["Ga", 0.244, 0.0169, 0.0061], ["Ga", 0.0439, 0.7117, 0.0039], ["Ga", 0.2507, 0.4908, 0.9964], ["Ga", 0.5427, 0.223, 0.9922], ["Ga", 0.7542, 0.0195, 0.9991], ["Ga", 0.5114, 0.7387, 0.0016], ["Ga", 0.7276, 0.5225, 0.0013], ["O", 0.1637, 0.146, 0.7822], ["O", 0.8859, 0.6923, 0.6432], ["O", 0.3063, 0.1297, 0.7008], ["O", 0.93, 0.5858, 0.8077], ["Hf", 0.3219, 0.1568, 0.8257], ["O", 0.7202, 0.1604, 0.7818], ["Hf", 0.744, 0.011, 0.531], ["Hf", 0.6879, 0.3829, 0.9052], ["O", 0.7528, 0.7102, 0.8117], ["Hf", 0.4503, 0.3386, 0.5315], ["Hf", 0.4459, 0.9039, 0.7458], ["O", 0.8391, 0.847, 0.7291], ["Hf", 0.4546, 0.6039, 0.8052], ["O", 0.9243, 0.4256, 0.5019], ["O", 0.2251, 0.7776, 0.8913], ["O", 0.3476, 0.1915, 0.5109], ["O", 0.3244, 0.0905, 0.6208], ["O", 0.7198, 0.2179, 0.8899], ["O", 0.4327, 0.0496, 0.9368], ["O", 0.1328, 0.5985, 0.4934], ["O", 0.9279, 0.1944, 0.8432], ["O", 0.534, 0.284, 0.9355], ["O", 0.2705, 0.8723, 0.7194], ["O", 0.2322, 0.9346, 0.9548], ["Hf", 0.2358, 0.7026, 0.7451], ["O", 0.6035, 0.9205, 0.7752], ["O", 0.9705, 0.4539, 0.675], ["Hf", 0.3615, 0.9136, 0.9081], ["O", 0.572, 0.1811, 0.6607], ["O", 0.8238, 0.224, 0.5117], ["Hf", 0.289, 0.5144, 0.6487], ["Hf", 0.5013, 0.786, 0.5274], ["O", 0.7557, 0.4821, 0.8543], ["Hf", 0.7532, 0.0059, 0.7521], ["O", 0.8475, 0.0234, 0.5861], ["O", 0.1562, 0.5267, 0.8667], ["O", 0.7103, 0.5442, 0.6693], ["O", 0.0306, 0.9146, 0.7957], ["O", 0.0924, 0.9918, 0.7096], ["O", 0.8694, 0.9888, 0.9588], ["O", 0.0927, 0.1558, 0.4759], ["O", 0.2536, 0.2921, 0.8643], ["Hf", 0.2196, 0.2627, 0.7308], ["Hf", 0.1245, 0.8771, 0.8517], ["O", 0.8336, 0.6187, 0.7356], ["O", 0.271, 0.8409, 0.6349], ["Hf", 0.2005, 0.5033, 0.5492], ["O", 0.3189, 0.7475, 0.5159], ["O", 0.0691, 0.0199, 0.6326], ["O", 0.7769, 0.0324, 0.6829], ["O", 0.6224, 0.7503, 0.6562], ["Hf", 0.8609, 0.6326, 0.8693], ["O", 0.5137, 0.9439, 0.8685], ["Hf", 0.0409, 0.9555, 0.9515], ["O", 0.4189, 0.8846, 0.5777], ["O", 0.3666, 0.4816, 0.5498], ["O", 0.9508, 0.5704, 0.9156], ["O", 0.6254, 0.0409, 0.5767], ["Hf", 0.3977, 0.3627, 0.8982], ["Hf", 0.4171, 0.2358, 0.6466], ["O", 0.9265, 0.4116, 0.5883], ["O", 0.7157, 0.275, 0.5907], ["O", 0.4667, 0.2018, 0.8614], ["O", 0.5651, 0.6538, 0.4826], ["Hf", 0.0295, 0.3075, 0.6283], ["Hf", 0.0112, 0.2647, 0.5156], ["Hf", 0.6668, 0.866, 0.8422], ["Hf", 0.7142, 0.129, 0.6259], ["Hf", 0.7563, 0.5306, 0.7878], ["O", 0.3964, 0.3852, 0.4706], ["O", 0.2232, 0.8182, 0.7987], ["O", 0.1978, 0.5795, 0.6976], ["Hf", 0.7712, 0.726, 0.6875], ["O", 0.8101, 0.9242, 0.8071], ["O", 0.9965, 0.7503, 0.8595], ["O", 0.2214, 0.6324, 0.5944], ["O", 0.1109, 0.4006, 0.7647], ["O", 0.5858, 0.5253, 0.7779], ["Hf", 0.5735, 0.5657, 0.6263], ["O", 0.3607, 0.0234, 0.7808], ["O", 0.1509, 0.6083, 0.9746], ["O", 0.6827, 0.8447, 0.5133], ["O", 0.0791, 0.2296, 0.6858], ["O", 0.4738, 0.9271, 0.6834], ["O", 0.2586, 0.0055, 0.8608], ["Hf", 0.1099, 0.6418, 0.9103], ["Hf", 0.2299, 0.9933, 0.6648], ["Hf", 0.9993, 0.5168, 0.7372], ["O", 0.305, 0.3566, 0.6831], ["O", 0.5203, 0.7117, 0.8504], ["O", 0.545, 0.4924, 0.9037], ["Hf", 0.2246, 0.4299, 0.8204], ["O", 0.6228, 0.6339, 0.9766], ["O", 0.9397, 0.2157, 0.9405], ["Hf", 0.5742, 0.0984, 0.9015], ["O", 0.0415, 0.1967, 0.5732], ["O", 0.6121, 0.3875, 0.5162], ["O", 0.021, 0.9928, 0.8904], ["O", 0.7226, 0.7373, 0.8937], ["Hf", 0.3764, 0.0624, 0.5565], ["O", 0.7251, 0.9963, 0.8834], ["O", 0.4591, 0.7764, 0.9431], ["O", 0.1034, 0.0943, 0.9899], ["O", 0.0574, 0.8277, 0.5688], ["O", 0.1636, 0.356, 0.5143], ["O", 0.7685, 0.4364, 0.9543], ["O", 0.2844, 0.5702, 0.7841], ["Hf", 0.2262, 0.8054, 0.5726], ["O", 0.4265, 0.7312, 0.7578], ["Hf", 0.7657, 0.3828, 0.5473], ["O", 0.4497, 0.2247, 0.5813], ["Hf", 0.8738, 0.231, 0.7863], ["O", 0.6499, 0.0971, 0.48], ["Hf", 0.9146, 0.7736, 0.7837], ["O", 0.4164, 0.643, 0.6551], ["O", 0.1747, 0.411, 0.608], ["O", 0.3173, 0.4266, 0.9484], ["Hf", 0.9549, 0.0832, 0.6821], ["O", 0.0213, 0.7826, 0.951], ["O", 0.3908, 0.4729, 0.8456], ["O", 0.883, 0.2095, 0.6441], ["O", 0.3259, 0.2993, 0.7825], ["O", 0.212, 0.9897, 0.5529], ["Hf", 0.0232, 0.9985, 0.5692], ["Hf", 0.8533, 0.5264, 0.6319], ["O", 0.055, 0.6891, 0.7495], ["Hf", 0.1751, 0.977, 0.765], ["O", 0.4634, 0.4275, 0.6307], ["Hf", 0.4592, 0.8094, 0.6364], ["O", 0.6449, 0.1089, 0.9694], ["O", 0.5288, 0.6942, 0.5816], ["O", 0.458, 0.9575, 0.5049], ["O", 0.7173, 0.5246, 0.5858], ["Hf", 0.8704, 0.1143, 0.8957], ["O", 0.928, 0.9941, 0.5091], ["Hf", 0.5702, 0.665, 0.9118], ["O", 0.9172, 0.1048, 0.746], ["O", 0.8605, 0.3983, 0.763]]}, "definitions": "The barrier for holes is the channel's valence edge less the insulator's, and that for electrons is the insulator's conduction edge less the channel's. By our own rule, the glass's valence edge passes over one filled level for every 20 anions, which in oxides usually puts it 0.2 to 0.7 eV under the highest, and with nitrogen can put it further. Its conduction edge passes over up to as many empty levels that are spread over fewer than ten atoms.", "run_times": ["r²SCAN and HSE06 on the channel's crystal in our DFT code (8 atoms): 46 s on 16 vCPUs (Intel Xeon).", "melt, quench and vibrations of the glass with PET-MAD, 6 runs (99 atoms): 858 to 1,550 s each on 4 vCPUs (AMD EPYC, Intel Xeon).", "r²SCAN relaxation of the glass in our DFT code, 6 runs (99 atoms): 121 to 575 s each on 16 vCPUs (AMD EPYC, Intel Xeon).", "levels of the glass in our DFT code, once with HSE06 and twice with dielectric-dependent PBE0, 6 runs (99 atoms): 457 to 883 s each on 16 vCPUs (AMD EPYC, Intel Xeon).", "melt and quench of the insulator on the channel with PET-MAD, 10 runs (226 atoms): 659 to 2,168 s each on 16 vCPUs (AMD EPYC, Intel Xeon).", "r²SCAN relaxation of the stack in our DFT code, 10 runs (226 atoms): 254 to 766 s each on 16 vCPUs (AMD EPYC, Intel Xeon)."]}